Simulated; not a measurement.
{"formula": "PbS", "space_group": "P6_3mc", "property": "orbital make-up of the electronic states", "method": {"name": "r²SCAN+rVV10, with Löwdin's projections of the states", "program": "our DFT code", "known_error": "In our tests on 61 crystals, our DFT code and VASP agreed within 0.05 eV on a centre and 1 point on a share nine times in ten, but another choice of orbitals often changes a share by 10 to 60% of itself, and typically moves a centre by 0.1 eV, or by 0.3 for an early metal's d and 0.7 for a metal's p."}, "notes": ["Our DFT code projects the states on free atoms' orbitals, made orthogonal by Löwdin's method, and our own script averages over energy, so counts and shares are approximate.", "A shell's centre is the mean energy of the middle 80% of its filled states, over all its element's atoms, and its marks are the means around their 10% and 90% points. Its count includes its share of the bonds, so a formally empty shell has one too.", "Energies are from the valence-band top, and states are counted down to −17 eV. A shell may have gaps between its marks, so its centre is a mean and needn't be a level. Weight in a distant band can pull a mark far out, and the centre too.", "The shares of the highest filled and the lowest empty state are means over any states that are degenerate with them. Those within 0.3 eV can differ, since a flatter band nearby can outweigh that state.", "The rest of the states lies in shells that aren't named, such as most elements' outer s, or in no orbital, as between the atoms.", "These states are calculated without spin–orbit coupling, which would split Pb 6p, and could mix or swap the make-up of the band edges.", "The remaining notes are on the crystal's structure and ground state.", "The ground state's two gaps alone don't show whether spin–orbit coupling has inverted the bands.", "Without spin–orbit coupling, the gap in r²SCAN+rVV10 of a compound of Pb, Bi or Po can be far wider than the real one, as it is in PbTe and Bi₂Te₃.", "With spin–orbit coupling a gap in r²SCAN+rVV10 is usually too narrow, unless the bands are inverted, so it needn't be nearer the real one than the gap without."], "structure": {"cell": {"a": 4.085, "c": 7.473}, "sites": [["Pb", "2a", 0, 0, 0], ["S", "2b", "1/3", "2/3", 0.2136]], "relaxed_in": "r²SCAN+rVV10", "starting_structure": "a calculated one from the Open Quantum Materials Database"}, "values": {"filled_shells": {"Pb 6s": {"electrons_per_atom": 1.9, "centre_eV": -7.6, "lower_mark_eV": -10.2, "upper_mark_eV": -1.8}, "Pb 6p": {"electrons_per_atom": 1.5, "centre_eV": null, "lower_mark_eV": null, "upper_mark_eV": -1.9}, "S 3p": {"electrons_per_atom": 4.7, "centre_eV": -2.82, "lower_mark_eV": -5.7, "upper_mark_eV": -1.2}}, "shares_within_0.3_eV_of_the_valence_band_top_percent": {"S 3p": 65, "Pb 6s": 23, "Pb 6p": 9, "the rest": 3}, "shares_within_0.3_eV_of_the_conduction_band_bottom_percent": {"Pb 6p": 73, "S 3p": 5, "Pb 6s": 1, "the rest": 21}, "shares_of_the_highest_filled_state_percent": {"S 3p": 53, "Pb 6s": 24, "Pb 6p": 15, "the rest": 8}, "shares_of_the_lowest_empty_state_percent": {"Pb 6p": 76, "S 3p": 1, "the rest": 23}}, "ground_state": {"method": "r²SCAN+rVV10", "program": "our DFT code", "energy_above_hull_meV_per_atom": 65, "magnetic_order": "none"}, "notes_on_the_results": {"notes": ["Part of Pb 6p lies far down, among the s bands, which pull its lower mark down to −13.0 eV, and can pull its centre too, which comes out at −4.67 eV, so neither is given as a value.", "The remaining notes are on the crystal's structure and ground state.", "The crystal lies 65 meV per atom above another structure of this formula, a measured one (COD 9013402) in space group Fm-3m."]}, "run_times": {"this_property": ["Our DFT code, r²SCAN+rVV10 single point with density of states (4 atoms, 256 k-points, 2,048-point k-mesh for the density of states): 17 s on 4 vCPUs (AMD EPYC)."]}}